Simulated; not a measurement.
{"formula": "FeCo2", "space_group": "C2/m", "property": "electric field gradients and quadrupole couplings", "method": {"name": "r²SCAN", "program": "dft", "known_error": "In our tests on 74 crystals, none a known magnet or with a U, 83 quadrupole couplings lay typically 10% from the measured ones, but small ones can be far off, and in four salts with nearly degenerate d orbitals Fe's Mössbauer splittings were mostly 1.6 to 3 times too large."}, "notes": ["The gradients are for atoms at rest. Vzz is the tensor's principal value of largest size. A coupling is the size of eQVzz/h, for the isotope's tabulated quadrupole moment Q (Stone, IAEA, INDC(NDS)-0833, 2021). A site's number counts its element's sites in the structure's order.", "The gradients are those of the magnetic state, whose order, uneven filling of the orbitals or slight distortion can give a site a gradient or an asymmetry that the structure's symmetry forbids. Where it makes a site's atoms differ, the largest is given. An NQR line leaves out the hyperfine field of that order, which would split it.", "The remaining notes are on the crystal's structure and ground state.", "r²SCAN puts the magnetic metals Cr, Fe and Co too low in energy beside many of their compounds, so one that has been made can seem unstable, most of all where that element is among its competing phases.", "r²SCAN can give a metal moments that are too large, or that the real one lacks, and can choose the wrong order."], "caution": "Some of these results are doubtful; see the notes after them.", "values": {"sites": {"Fe": {"Vzz_1e21_V_per_m2": 0.97, "asymmetry": 0.66}, "Co1": {"Vzz_1e21_V_per_m2": 1.57, "asymmetry": 0.14, "Vzz_axis": "towards a neighbouring Co", "isotope": "59Co", "quadrupole_coupling_size_MHz": 16.0, "highest_NQR_line_MHz": 3.42}, "Co2": {"Vzz_1e21_V_per_m2": 1.08, "asymmetry": 0.79, "Vzz_axis": "towards a neighbouring Co", "isotope": "59Co", "quadrupole_coupling_size_MHz": 11.0, "highest_NQR_line_MHz": 2.2}}}, "structure": {"cell": {"a": 8.487, "b": 3.982, "c": 4.897, "beta": 125.28}, "sites": [["Fe", "4i", 0.1691, 0, 0.0868], ["Co", "4i", 0.1661, 0, 0.5833], ["Co", "4i", 0.4981, 0, 0.2482]], "relaxed_in": "r²SCAN", "starting_structure": "a calculated one from the Alexandria database"}, "ground_state": {"method": "r²SCAN", "program": "dft", "energy_above_hull_meV_per_atom": 27, "magnetic_order": "ferromagnetic"}, "notes_on_the_results": {"notes": ["By Löwdin's projections, Co1's d orbitals hold 7.75 electrons, and dxy + dx²−y² − (dxz + dyz)/2 − dz² is +0.05, with z along the axis of Vzz; Co2's d orbitals hold 7.73 electrons, and dxy + dx²−y² − (dxz + dyz)/2 − dz² is +0.04, with z along the axis of Vzz. These counts move charge from anions to cations, so they compare only between sites with like neighbours, and to about 0.03 electron. A positive imbalance makes Vzz more positive, but uneven p orbitals, which aren't counted, often outweigh it.", "At Fe, a coarser mesh of k-points may change the gradient by up to a quarter, or by 0.04 × 10²¹ V/m² where it is small.", "The remaining notes are on the crystal's structure and ground state.", "Another structure of this formula, one from Alexandria in space group P4/mmm, lies 16 meV per atom below the crystal."]}, "run_times": {"this_property": ["r²SCAN single point with electric field gradients, 2 runs (6 atoms, spin-polarised): 1.8 min (2,816 k-points) and 2.1 min (6,171 k-points) on 16 vCPUs (AMD EPYC).", "r²SCAN single point (6 atoms, 1,350 k-points, spin-polarised): 47 s on 16 vCPUs (AMD EPYC).", "Together these used 75 vCPU-minutes."]}}